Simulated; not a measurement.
{"formula": "La2W3O12", "space_group": "C2/c", "property": "quasiparticle band gap", "method": {"name": "G₀W₀ from r²SCAN, without phonons or spin–orbit coupling, but for the values that name the coupling", "program": "dft", "known_error": "In our tests on 47 oxides of early transition metals, G₀W₀ from r²SCAN was nearly always too wide: by 0.3 eV on average against ten band gaps, and by 1.2 against 37 edges of absorption. With Ti, V or Cr that is probably partly because our basis is incomplete."}, "notes": ["r²SCAN puts the empty f levels of La among the d levels and mixes the two, which GW on fixed orbitals can't undo. Where those states form the conduction bottom, the gap can come out too wide. In our tests on eleven such crystals, a start from HSE06 gave from 0.7 eV less to 0.5 more than one from r²SCAN, and 0.2 less in the median, where in other wide gaps it gives 0.2 to 0.5 more.", "For the gap with spin–orbit coupling, each band edge is moved as the coupling moves it in r²SCAN.", "Excitons absorb light below this gap: by some tens of meV in a covalent semiconductor, by up to several tenths of an eV in an oxide, and by 1 to 4 eV where molecular ions or separate groups, such as NO₂⁻ or VO₄³⁻, hold them.", "The DFT code gives the quasiparticle levels, and our own scripts extrapolate them in plane waves and k-points and interpolate them onto a denser mesh of k-points.", "Coordinates of k are in the reciprocal axes of the conventional cell."], "caution": "Some of these results are doubtful; see the notes after them.", "values": {"band_gap_eV": 6.02, "gap_type": "indirect", "valence_top_at": "zone-boundary point k = (0.5, 0.5, −0.5)", "conduction_bottom_at": "Γ", "least_direct_gap_eV": 6.12, "least_direct_gap_at": "Γ", "numerical_error_eV": 0.07, "quasiparticle_weight_at_valence_top": 0.76, "quasiparticle_weight_at_conduction_bottom": 0.81, "gap_between_the_same_states_in_r²SCAN_eV": 4.29, "gap_between_the_same_states_with_bare_exchange_eV": 14.2, "band_gap_with_spin_orbit_eV": 5.99, "least_direct_gap_with_spin_orbit_eV": 6.1}, "structure": {"cell": {"a": 7.902, "b": 11.846, "c": 11.717, "beta": 109.42}, "sites": [["La", "8f", 0.1816, 0.1264, 0.096], ["W", "4e", 0, 0.8819, 0.25], ["W", "8f", 0.1543, 0.3537, 0.5464], ["O", "8f", 0.0123, 0.0404, 0.8853], ["O", "8f", 0.0685, 0.3001, 0.9617], ["O", "8f", 0.1179, 0.2126, 0.4266], ["O", "8f", 0.1373, 0.4613, 0.4413], ["O", "8f", 0.1909, 0.2043, 0.7803], ["O", "8f", 0.219, 0.4223, 0.69]], "relaxed_in": "r²SCAN", "starting_structure": "a calculated one from the Materials Project"}, "ground_state": {"method": "r²SCAN", "program": "dft", "energy_above_hull_meV_per_atom": 0, "band_gap_eV": 4.28, "band_gap_with_spin_orbit_eV": 4.25, "magnetic_order": "none"}, "notes_on_the_results": {"notes": ["In r²SCAN the valence-band top is at the zone-boundary point k = (0, 1, 0), where G₀W₀'s band is too near its own top to tell which is higher.", "On 12 k-points, with the screening and the empty bands cut off at 100 eV, G₀W₀'s gap is an unconverged 5.81 eV. Extrapolating the mesh, from 3 and 12 points, changes that by −0.02 eV. Extrapolating the basis, by runs with harder PAW files and cutoffs of up to 260 eV on a coarser mesh, and by a remainder that is fitted to higher cutoffs in small cells, changes it by +0.22 eV. An edge lies between the mesh's points, where the correction is interpolated. The numerical error is about ±0.07 eV, mostly from the basis."]}, "run_times": {"this_property": ["G₀W₀@r²SCAN quasiparticle energies with their ground state, 3 runs (34 atoms): from 61 s (3 k-points, 1,310 bands, 100 eV screening cutoff) to 2.0 min (2 k-points, 1,442 bands, 105 eV screening cutoff) on 4 vCPUs (AMD EPYC), summing to 4.0 min.", "G₀W₀@r²SCAN quasiparticle energies with their ground state, 2 runs (34 atoms): 42 s (12 k-points, 1,310 bands, 100 eV screening cutoff) and 3.1 min (2 k-points, 5,102 bands, 260 eV screening cutoff) on 60 vCPUs (Intel Xeon).", "G₀W₀@r²SCAN quasiparticle energies with their ground state (34 atoms, 2 k-points, 2,667 bands, 165 eV screening cutoff): 89 s on 16 vCPUs (AMD EPYC).", "r²SCAN single point with band energies (34 atoms, 18 k-points, bands at 4 k-points): 18 s on 4 vCPUs (AMD EPYC).", "r²SCAN+SOC single point with band energies (34 atoms, 18 k-points, with a search for the band edges over many further k-points): 35 s on 16 vCPUs (AMD EPYC).", "Together these used 4.6 vCPU-hours."]}}